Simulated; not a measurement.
{"series": "Core levels after a step on α-cristobalite SiO₂(101) with 4.9 single silanols per nm²: first LaCp₃ binds at O–H and loses Cp as CpH; then H₂O replaces the grafted group's Cp with OH, releasing CpH (twice); and in this step HfL₄ binds at the grafted group's O–H and loses L as HL", "what_changes": "the ligand L", "about": "These values are gathered from the members' own records, and the series may have further members that aren't given here. A pair of members is compared in the methods that have both. The methods disagree on it if two put it in opposite orders, each by more than any stated margin, and it's otherwise too close to tell if one is within that margin. Signs are counted likewise. A percentage is null where the mean size is within the margin. Agreement between methods doesn't show that they're right.", "quantities": [{"quantity": "Hf 4f7/2 binding energy from the clean face's vacuum level, in eV", "methods_and_checks": ["Plane-wave PAW DFT in VASP 6.6.1, as the difference of total energies with and without a core hole, corrected on a surface for the hole's periodic images. Each functional takes the same structure, which r²SCAN+rVV10 in our DFT code relaxed, mostly from a learned potential's proposal. Each element's binding energies are tied to one measured line, so the functionals' agreement on their size shows little, and it's their changes between members that test them. The runs have a frozen core, and on our test molecules r²SCAN's 2p shifts of Al, Si, P and S were on average 6 to 7% larger than all-electron PySCF's, by up to 0.6 eV, and some metals' were off by as large a share or more. A small shift whose initial- and final-state parts nearly cancel can be off by a larger one. A member with unlike atoms of an element gives the sort that its note names. Unless the quantity names an element, that atom can be of another element from one member to the next, as the one that binds comes first. Outside metals each face has its own zero, its vacuum level, so a change of binding energy between faces includes that of their potentials, and spectra wouldn't show it as it stands. Members can differ in their site and coverage, and their own records have the known errors."], "members": [{"member": "Cl", "note": "4f7/2 of Hf in Cl3H3HfLaO2, bonded to O and 3 Cl, and to O of the surface; its own record has a doubt; its sort is unchecked against measurements", "r²SCAN": 23.26, "HSE06": 23.3, "PBEsol": 22.82}, {"member": "NMe₂", "note": "4f7/2 of Hf in C6H21HfLaN3O2, bonded to 3 N and O, and to O of the surface; its own record has a doubt; its sort is unchecked against measurements. Its energy was slow to settle, probably as electrons drifted into a level that the hole pulls down, so every functional's value may include some or all of that transfer.", "HSE06": 21.15, "PBEsol": 20.78}]}, {"quantity": "O 1s binding energy from the clean face's vacuum level, in eV", "methods_and_checks": ["Plane-wave PAW DFT in VASP 6.6.1, as the difference of total energies with and without a core hole, corrected on a surface for the hole's periodic images. Each functional takes the same structure, which r²SCAN+rVV10 in our DFT code relaxed, mostly from a learned potential's proposal. Each element's binding energies are tied to one measured line, so the functionals' agreement on their size shows little, and it's their changes between members that test them. The runs have a frozen core, and on our test molecules r²SCAN's 2p shifts of Al, Si, P and S were on average 6 to 7% larger than all-electron PySCF's, by up to 0.6 eV, and some metals' were off by as large a share or more. A small shift whose initial- and final-state parts nearly cancel can be off by a larger one. A member with unlike atoms of an element gives the sort that its note names. Unless the quantity names an element, that atom can be of another element from one member to the next, as the one that binds comes first. Outside metals each face has its own zero, its vacuum level, so a change of binding energy between faces includes that of their potentials, and spectra wouldn't show it as it stands. Members can differ in their site and coverage, and their own records have the known errors."], "members": [{"member": "Cl", "note": "1s of O in Cl3H3HfLaO2, bonded to 2 H and La; its own record has a doubt; its sort is unchecked against measurements", "r²SCAN": 540.08, "HSE06": 540.12, "PBEsol": 539.95}, {"member": "NMe₂", "note": "1s of O in C6H21HfLaN3O2, bonded to 2 H and La; its own record has a doubt; its sort is unchecked against measurements", "r²SCAN": 539.57, "HSE06": 539.61, "PBEsol": 539.44}], "agreement": {"margin": 0.1, "all methods": {"on_each_member's_sign": {"agree": 2, "disagree": 0}, "on_each_pair's_order": {"agree": 1, "disagree": 0}}, "HSE06 against r²SCAN": {"on_each_member's_sign": {"agree": 2, "disagree": 0}, "on_each_pair's_order": {"agree": 1, "disagree": 0}, "mean_difference": 0.04, "mean_absolute_difference_as_percent_of_the_mean_size": 0.0, "mean_absolute_difference_in_changes_between_members_as_percent_of_their_mean_size": 0.0}, "PBEsol against r²SCAN": {"on_each_member's_sign": {"agree": 2, "disagree": 0}, "on_each_pair's_order": {"agree": 1, "disagree": 0}, "mean_difference": -0.13, "mean_absolute_difference_as_percent_of_the_mean_size": 0.0, "mean_absolute_difference_in_changes_between_members_as_percent_of_their_mean_size": 0.0}}}, {"quantity": "shift from the substrate's own line, of a surface atom that the species has changed, in eV", "methods_and_checks": ["Plane-wave PAW DFT in VASP 6.6.1, as the difference of total energies with and without a core hole, corrected on a surface for the hole's periodic images. Each functional takes the same structure, which r²SCAN+rVV10 in our DFT code relaxed, mostly from a learned potential's proposal. Each element's binding energies are tied to one measured line, so the functionals' agreement on their size shows little, and it's their changes between members that test them. The runs have a frozen core, and on our test molecules r²SCAN's 2p shifts of Al, Si, P and S were on average 6 to 7% larger than all-electron PySCF's, by up to 0.6 eV, and some metals' were off by as large a share or more. A small shift whose initial- and final-state parts nearly cancel can be off by a larger one. A member with unlike atoms of an element gives the sort that its note names. Unless the quantity names an element, that atom can be of another element from one member to the next, as the one that binds comes first. Outside metals each face has its own zero, its vacuum level, so a change of binding energy between faces includes that of their potentials, and spectra wouldn't show it as it stands. Members can differ in their site and coverage, and their own records have the known errors."], "members": [{"member": "Cl", "note": "1s of surface O bonded to Si, and to Hf and La of the species; its own record has a doubt; its sort is unchecked against measurements", "r²SCAN": -0.5, "HSE06": -0.46, "PBEsol": -0.46}, {"member": "NMe₂", "note": "1s of surface O bonded to Si, and to Hf and La of the species; its own record has a doubt; its sort is unchecked against measurements", "r²SCAN": -1.26, "HSE06": -1.22, "PBEsol": -1.21}], "agreement": {"margin": 0.1, "all methods": {"on_each_member's_sign": {"agree": 2, "disagree": 0}, "on_each_pair's_order": {"agree": 1, "disagree": 0}}, "HSE06 against r²SCAN": {"on_each_member's_sign": {"agree": 2, "disagree": 0}, "on_each_pair's_order": {"agree": 1, "disagree": 0}, "mean_difference": 0.04, "mean_absolute_difference_as_percent_of_the_mean_size": 4.5, "mean_absolute_difference_in_changes_between_members_as_percent_of_their_mean_size": 0.0}, "PBEsol against r²SCAN": {"on_each_member's_sign": {"agree": 2, "disagree": 0}, "on_each_pair's_order": {"agree": 1, "disagree": 0}, "mean_difference": 0.045, "mean_absolute_difference_as_percent_of_the_mean_size": 5.1, "mean_absolute_difference_in_changes_between_members_as_percent_of_their_mean_size": 1.3}}}]}